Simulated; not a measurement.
{"subject": "Diffusion of one F adatom on bare NiAl(110)", "series": ["Adatoms on bare NiAl(110), in which the adatom changes", "F adatoms on bare faces of compounds and semiconductors, in which the substrate changes"], "substrate": "The cell has Al₃₂Ni₃₂ and one adatom, in 11.43 × 9.90 Å at 125°, and is 21.6 Å high. The slab was cut from the bulk crystal, with 4 atomic layers. The lowest 2 are held at the bulk's places. Its lattice constants are r²SCAN+rVV10's. The clean slab was relaxed in each semilocal method, also from one random shake, which found nothing lower by over 0.02 eV.", "method": {"r²SCAN+rVV10": "Plane-wave PAW in the DFT code, with a cutoff of 570 eV (the middle of a smooth one), 3 × 3 k-points centred on Γ, Gaussian smearing of 0.15 eV extrapolated to zero, and a dipole correction. Sites and saddles were run without spin, unless a test of each found a lower magnetic state. Each site and saddle is converged to 0.03 eV/Å on DFT's own forces, and each saddle's DFT curvature along its path is negative or nearly zero, unless a doubt says otherwise. Forces had an SCF tolerance of 1e-6 eV an atom, which is looser than the default. Each energy had the default, and the program's search for lower electronic states.", "rev-vdW-DF2": "Converged in the same way in the same cell, with a cutoff of 510 eV. Its points began at r²SCAN+rVV10's, and it had no search of its own for other sites or paths.", "RPBE": "Converged in the same way in the same cell, with a cutoff of 510 eV. Its points began at r²SCAN+rVV10's, and it had no search of its own for other sites or paths.", "search": "The learned potential PET-MAD-S v1.6.0, corrected to this case's 17 r²SCAN+rVV10 points, proposed the structures. From 5 unlike places it found 3 sites and traced 4 paths between sites. Exchange with the surface's atoms isn't covered. Every energy here is DFT's, but which sites a saddle joins, and the stability of each point in other directions, rest on that corrected potential.", "left_out": "The energies have no zero-point or thermal part, and no spin–orbit coupling. The cell is neutral, and the surface has no defects but those named."}, "known_errors": ["Against 87 measured barriers on flat faces, mostly of metals, r²SCAN+rVV10's median error is 26% (0.08 eV), more often too high than too low, which misses our mark of 20%. Between cases that share an adatom or a substrate and differ by over 0.1 eV, it has the right order in 169 of 186 pairs, with a mean error of 47% of the mean difference. The measurements have errors too, and those of different laboratories sometimes differ severalfold. Only 9 of them aren't on metals (Ge(001), Si(001), TiO2(110), graphene), and there the median error is 31% (0.09 eV), or 26% in PBEsol.", "Against 26 measured adsorption energies of metal atoms, nearly all on metals, r²SCAN+rVV10's median error is 26% (0.53 eV; always guessing the measured median gives 15%), and it binds too strongly in 21. That misses our mark of 10%.", "A harder search from other starts, begun on another potential, was made for 19 random cases of this sort (4 slower ones, on the less symmetric faces above all, had not ended, and may do worse). It changed 1 of 18 barriers by over 0.03 eV (+0.12 eV), and 3 more had a value in only one of the searches. Rearranged structures are only met by chance, and it met one over 0.1 eV below the usual search's lowest in 4 of those cases. In one its lowest site was 0.1 eV (3%) lower.", "Thicker or wider slabs of this sort weren't tried with an adatom."], "meanings": "An adsorption energy is from the clean slab and the free atom, and is negative where the atom binds. A barrier for hopping is the highest saddle on the lowest route that was found from the adatom's lowest site to a copy of it, less that site's energy. A structure counts as rearranged, and not as a site, if an atom of the slab has left its place, or if the adatom lies over 2 Å below where it would touch the slab from above (by covalent radii).", "energies_eV": {"barrier for hopping, in the easiest direction": {"r²SCAN+rVV10": 0.092, "rev-vdW-DF2": 0.092, "RPBE": 0.174}, "barrier for hopping, in any other direction": {"r²SCAN+rVV10": 0.991, "rev-vdW-DF2": 1.001, "RPBE": 1.133}, "adsorption energy": {"r²SCAN+rVV10": -4.657, "rev-vdW-DF2": -4.867, "RPBE": -4.459}}, "agreement_between_methods": ["The barrier for hopping spans 0.082 eV among these 3 methods, or 69% of their mean size.", "The adsorption energy spans 0.408 eV among these 3 methods, or 9% of their mean size.", "They agree on the sign of each energy that more than one of them gives."], "rates_per_second": {"about": "At 25, 100, 250 and 400 °C, for crossing one copy of that saddle from the site that its barrier counts from, by transition-state theory with no tunnelling or recrossing. Every method takes r²SCAN+rVV10's prefactors, which treat the adatom alone, on a held slab, as a quantum harmonic oscillator. The prefactors haven't been checked against measurements, and an error of 0.1 eV in a barrier changes a rate 49-fold at 25 °C and 5.6-fold at 400 °C.", "hopping, in the easiest direction": {"prefactor": "2.7e12, 2.6e12, 2.5e12, 2.5e12 (from vibrations of 2.1, 2.2 and 17.4 THz at the site, and 2.3 and 14.6 THz across the saddle)", "note": "The barrier is under 3 kT from 100 °C in r²SCAN+rVV10 and rev-vdW-DF2, and from 400 °C in RPBE. The motion is then no longer by separate hops, and the rate is only a scale.", "r²SCAN+rVV10": "7.5e10, 1.5e11, 3.3e11, 5.2e11", "rev-vdW-DF2": "7.5e10, 1.5e11, 3.3e11, 5.2e11", "RPBE": "3.1e9, 1.2e10, 5.4e10, 1.3e11", "fastest_over_slowest": "24, 13, 6.2, 4.1"}, "hopping, in any other direction": {"prefactor": "2.8e12, 2.6e12, 2.4e12, 2.4e12 (from vibrations of 2.1, 2.2 and 17.4 THz at the site, and 4.6 and 8.0 THz across the saddle)", "r²SCAN+rVV10": "5.0e-5, 1.1e-1, 6.9e2, 9.0e4", "rev-vdW-DF2": "3.4e-5, 7.9e-2, 5.5e2, 7.6e4", "RPBE": "2.0e-7, 1.3e-3, 3.0e1, 7.8e3", "fastest_over_slowest": "2.5e2, 83, 23, 12"}}, "routes_in_r²SCAN+rVV10": {"barrier for hopping, in the easiest direction": "The route runs along [001]. On the corrected potential the route has 2 moves, of 1.5 and 1.5 Å, and advances by (2.9, 0.0) Å.", "barrier for hopping, in any other direction": "The route runs across [001]. On the corrected potential the route has 3 moves, of 1.1, 2.4 and 1.0 Å, and advances by (0.0, -4.0) Å."}, "sites_and_saddles_in_r²SCAN+rVV10": {"lowest site": {"nearest_neighbours_A": "1 Al at 1.68", "height_over_the_clean_slab's_outermost_atom_A": 1.92, "most_displaced_atom_of_the_slab": "Al, by 0.24 Å", "adatom's_Bader_charge_e": -0.89, "adatom's_Hirshfeld_moment_muB": 0.0, "change_in_the_work_function_eV": 0.48, "atoms_around_the_adatom_A": "F 0.00 0.00 0.00; Al 0.00 -0.09 -1.68; Ni 1.47 1.95 -2.14; Ni -1.48 1.95 -2.14; Ni 1.46 -2.11 -2.14; Ni -1.47 -2.11 -2.14; Al 2.89 -0.08 -1.93; Al -2.90 -0.08 -1.93"}, "saddle of the hop in the easiest direction": {"energy_over_the_lowest_site_eV": 0.092, "nearest_neighbours_A": "1 Al at 1.74", "height_over_the_clean_slab's_outermost_atom_A": 1.57, "most_displaced_atom_of_the_slab": "Al, by 0.13 Å", "adatom's_Bader_charge_e": -0.92, "adatom's_Hirshfeld_moment_muB": 0.0, "change_in_the_work_function_eV": 0.2, "adatom's_rough_share_of_the_motion_along_the_path": 0.87, "atoms_around_the_adatom_A": "F 0.00 0.00 0.00; Al -0.99 0.00 -1.43; Al 1.89 0.00 -1.53; Ni 0.50 2.08 -1.80; Ni 0.50 -2.08 -1.80; Ni -2.42 2.02 -1.78; Ni -2.42 -2.02 -1.78; Ni 0.44 0.00 -3.60; Al -3.84 0.00 -1.56"}, "saddle of the hop in another direction": {"energy_over_the_lowest_site_eV": 0.991, "nearest_neighbours_A": "2 Ni at 2.20, 2 Al at 2.27", "height_over_the_clean_slab's_outermost_atom_A": 1.18, "most_displaced_atom_of_the_slab": "Ni, by 0.25 Å", "adatom's_Bader_charge_e": -0.86, "adatom's_Hirshfeld_moment_muB": 0.0, "change_in_the_work_function_eV": 0.05, "adatom's_rough_share_of_the_motion_along_the_path": 0.86, "atoms_around_the_adatom_A": "F 0.00 0.00 0.00; Ni 1.67 0.00 -1.43; Ni -1.67 0.00 -1.43; Al 0.00 1.94 -1.18; Al 0.00 -1.94 -1.18; Al 0.00 0.00 -3.25; Al 2.92 -2.05 -1.17; Al 2.92 2.05 -1.17; Al -2.92 -2.05 -1.17; Al -2.92 2.05 -1.17; Ni 1.44 -2.00 -3.26; Ni 1.44 2.00 -3.26; Ni -1.45 -2.00 -3.26; Ni -1.44 2.00 -3.27"}, "other site 1": {"energy_over_the_lowest_site_eV": 0.019, "nearest_neighbours_A": "2 Al at 1.91", "height_over_the_clean_slab's_outermost_atom_A": 1.41, "most_displaced_atom_of_the_slab": "Ni, by 0.12 Å", "adatom's_Bader_charge_e": -0.96, "adatom's_Hirshfeld_moment_muB": 0.0, "change_in_the_work_function_eV": 0.03, "atoms_around_the_adatom_A": "F 0.00 0.00 0.00; Al -1.40 0.00 -1.30; Al 1.40 0.00 -1.30; Ni 0.00 -2.12 -1.66; Ni 0.00 2.13 -1.66; Ni 0.00 0.00 -3.44; Ni 2.83 -2.01 -1.61; Ni -2.83 -2.01 -1.61; Ni -2.83 2.01 -1.61; Ni 2.83 2.01 -1.61"}}, "clean_surface": {"work_function_eV": {"r²SCAN+rVV10": 4.87, "rev-vdW-DF2": 4.87, "RPBE": 4.61}, "top_layer's_d_band_centre_from_the_Fermi_level_eV": {"r²SCAN+rVV10": {"Ni": -1.64}}}, "free_atom": {"moment_muB": {"r²SCAN+rVV10": 1.0, "rev-vdW-DF2": 1.0, "RPBE": 1.0}}, "run_times": ["r²SCAN+rVV10 relaxation of a clean slab (64 atoms): 407 s on 16 vCPUs (AMD EPYC).", "search for sites and paths on the learned potential PET-MAD-S v1.6.0 (65 atoms): 170 s on 8 vCPUs (AMD EPYC).", "r²SCAN+rVV10 single points that steer the search in the DFT code, 2 runs (65 atoms): 15 to 16 s each on one H100.", "search for sites and paths on the learned potential PET-MAD-S v1.6.0, corrected to the DFT points so far, 2 runs (65 atoms): 155 to 211 s each on 8 vCPUs (Intel Xeon).", "r²SCAN+rVV10 points that settle a minimum, and its search for lower states, in the DFT code, 2 runs (65 atoms): 35 to 41 s each on one H100.", "r²SCAN+rVV10 points that settle a saddle, and its search for lower states, in the DFT code, 2 runs (65 atoms): 40 to 43 s each on one H100.", "r²SCAN+rVV10 single point of a clean slab, with the search for lower states, in the DFT code (64 atoms): 1,189 s on 16 vCPUs (Intel Xeon).", "r²SCAN+rVV10 states of a free atom in the DFT code (1 atoms): 36 s on 8 vCPUs (AMD EPYC).", "r²SCAN+rVV10 single points for the adatom's vibrations in the DFT code, 3 runs (65 atoms): 22 to 25 s each on one H100.", "rev-vdW-DF2 relaxation of a clean slab, 2 runs (64 atoms): 36 to 160 s each on 16 vCPUs (AMD EPYC).", "rev-vdW-DF2 single point of a clean slab, with the search for lower states, in the DFT code (64 atoms): 18 s on one H100.", "rev-vdW-DF2 states of a free atom in the DFT code (1 atoms): 24 s on 8 vCPUs (AMD EPYC).", "rev-vdW-DF2 points that settle a minimum, and its search for lower states, in the DFT code, 2 runs (65 atoms): 30 to 41 s each on one H100.", "rev-vdW-DF2 points that settle a saddle, and its search for lower states, in the DFT code, 2 runs (65 atoms): 41 to 42 s each on one H100.", "RPBE relaxation of a clean slab, 2 runs (64 atoms): 27 to 177 s each on 16 vCPUs (AMD EPYC).", "RPBE single point of a clean slab, with the search for lower states, in the DFT code (64 atoms): 25 s on one H100.", "RPBE states of a free atom in the DFT code (1 atoms): 22 s on 8 vCPUs (AMD EPYC 9755).", "RPBE points that settle a minimum, and its search for lower states, in the DFT code, 2 runs (65 atoms): 32 to 36 s each on one H100.", "RPBE points that settle a saddle, and its search for lower states, in the DFT code, 2 runs (65 atoms): 26 to 44 s each on one H100."]}